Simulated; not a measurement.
{"formula": "MgSn4", "space_group": "P2_1/c", "property": "plasma frequency and Fermi velocity", "method": {"name": "r²SCAN", "program": "The DFT code and BoltzTraP2 26.3.1", "known_error": "In our tests on 28 metals, its plasma frequencies missed the measured ones by 13% in the median and were mostly too high, most of all in the magnets Fe and FeSn, at 1.7 and 2.6 times the measured."}, "notes": ["BoltzTraP2 interpolated the bands from 1480 irreducible k-points. The sums over the Fermi surface are at 300 K, without spin–orbit coupling. The plasma frequency is Drude's, unscreened. All electrons are taken to have one mean free path λ, which isn't calculated. Correlations that make electrons heavier are left out.", "The remaining notes are on the crystal's structure and ground state.", "r²SCAN puts grey tin, the reference for Sn, about 0.1 eV per atom too far below white tin, the metal (against the real difference in Mehl et al., arXiv:2010.07168). So a metal's formation energy can be about 0.1 eV too high for each Sn atom, as our fit to measured intermetallics also finds, with a wide scatter. That changes its energy above the hull only where elemental Sn is a competing phase."], "structure": {"cell": {"a": 5.891, "b": 4.486, "c": 11.078, "beta": 102.75}, "sites": [["Mg", "2a", 0, 0, 0], ["Sn", "4e", 0.1438, 0.1113, 0.7185], ["Sn", "4e", 0.4672, 0.7438, 0.0803]], "relaxed_in": "r²SCAN", "starting_structure": "a calculated one from the Alexandria database"}, "values": {"plasma_frequency_eV": 4.45, "rms_fermi_velocity_1e5_m_per_s": 7.86, "resistivity_times_mean_free_path_1e-16_ohm_m2": 21.0, "lowest_plasma_frequency_eV": 3.08, "highest_plasma_frequency_eV": 5.32, "resistivity_times_mean_free_path_along_best_axis_1e-16_ohm_m2": 15.7, "resistivity_times_mean_free_path_along_worst_axis_1e-16_ohm_m2": 36.6}, "ground_state": {"method": "r²SCAN", "program": "dft", "energy_above_hull_meV_per_atom": 154, "magnetic_order": "none"}, "notes_on_the_results": {"notes": ["The plasma frequency is 5.32 eV at 18° from [10−1], 4.65 along b and 3.08 at 17° from [101], with a root mean square of 4.45. On their own k-mesh, these sums have 0.35 states per eV and atom at the Fermi level.", "The resistivity times λ is 15.7 × 10⁻¹⁶ Ω m² at 14° from [10−1], 19.3 along b and 36.6 at 20° from [101], with a harmonic mean of 21.0."]}, "run_times": {"this_property": ["r²SCAN single point with band energies, 7 runs (10 atoms, 168 k-points): from 11 s (bands at 82 k-points) to 66 s (bands at 320 k-points) on 16 vCPUs (Intel Xeon), summing to 4.5 min.", "BoltzTraP2, band interpolation and Boltzmann transport, 4 runs (10 atoms): from 4 s (8 bands, 82 irreducible k-points) to 13 s (6 bands, 1,480 irreducible k-points) on 4 vCPUs (AMD EPYC), summing to 29 s.", "Together these used 75 vCPU-minutes."]}}